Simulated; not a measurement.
{"series": "Cr adatoms at steps of Pt", "what_changes": "the step", "about": "These values are gathered from the members' own records, and the series may have further members that aren't given here. A pair of members is compared in the methods that have both. The methods disagree on it if two put it in opposite orders, each by more than any stated margin, and it's otherwise too close to tell if one is within that margin. Signs are counted likewise. A percentage is null where the mean size is within the margin. Agreement between methods doesn't show that they're right.", "quantities": [{"quantity": "barrier for hopping along the step's foot, in eV", "methods_and_checks": ["Plane-wave PAW in the DFT code. Sites and paths were searched on a learned potential that was corrected to each member's first method, and were converged in every semilocal one, while any hybrid's values are single points. The steps lie only four to six rows apart, and wider terraces weren't tried. That, the slab's thinness and its k-mesh can each move a small value by a large part of itself. A barrier for hopping is the highest saddle on the lowest route that was found from the adatom's lowest site to a copy of it, less that site's energy. Against 5 measured barriers along steps, r²SCAN+rVV10's median error is 35% (0.27 eV), and against 10 measured Ehrlich–Schwoebel barriers it is 0.15 eV (120% of their mean size), with 0.68 eV the worst. PBEsol's are 39% and 136%, and RPBE's 30% and 98%. Always guessing the median measured value would err by 18% and 0.05 eV (44%), so both miss our marks. It was noticed afterwards that one measured descent probably counts from a trap at the step's brink. Counted so, r²SCAN+rVV10's median error falls to 0.10 eV (85%), which still misses. Real steps have kinks, at which descent can be easier."], "members": [{"member": "a B step (with a triangular microfacet) of Pt(111)", "note": "Its own record lists a doubt.", "PBEsol": 0.375, "r²SCAN+rVV10": 0.428, "RPBE": 0.329}, {"member": "a close-packed step of Pt(100)", "note": "Its own record lists a doubt.", "r²SCAN+rVV10": 0.574, "PBEsol": 0.75, "RPBE": 0.609}, {"member": "an A step (with a square microfacet) of Pt(111)", "note": "Its own record lists a doubt.", "PBEsol": 0.735, "r²SCAN+rVV10": 0.579, "RPBE": 0.606}], "agreement": {"margin": 0.02, "all methods": {"on_each_member's_sign": {"agree": 3, "disagree": 0}, "on_each_pair's_order": {"agree": 2, "disagree": 0, "too_close_to_tell": 1}}, "r²SCAN+rVV10 against PBEsol": {"on_each_member's_sign": {"agree": 3, "disagree": 0}, "on_each_pair's_order": {"agree": 2, "disagree": 0, "too_close_to_tell": 1}, "mean_difference": -0.093, "mean_absolute_difference_as_percent_of_the_mean_size": 20.7, "mean_absolute_difference_in_changes_between_members_as_percent_of_their_mean_size": 61.1}, "RPBE against PBEsol": {"on_each_member's_sign": {"agree": 3, "disagree": 0}, "on_each_pair's_order": {"agree": 2, "disagree": 0, "too_close_to_tell": 1}, "mean_difference": -0.105, "mean_absolute_difference_as_percent_of_the_mean_size": 17.0, "mean_absolute_difference_in_changes_between_members_as_percent_of_their_mean_size": 25.3}}}, {"quantity": "Ehrlich–Schwoebel barrier, by a hop, in eV", "methods_and_checks": ["Plane-wave PAW in the DFT code. Sites and paths were searched on a learned potential that was corrected to each member's first method, and were converged in every semilocal one, while any hybrid's values are single points. The steps lie only four to six rows apart, and wider terraces weren't tried. That, the slab's thinness and its k-mesh can each move a small value by a large part of itself. An Ehrlich–Schwoebel barrier is the descent's saddle less that of the terrace's hop. Against 5 measured barriers along steps, r²SCAN+rVV10's median error is 35% (0.27 eV), and against 10 measured Ehrlich–Schwoebel barriers it is 0.15 eV (120% of their mean size), with 0.68 eV the worst. PBEsol's are 39% and 136%, and RPBE's 30% and 98%. Always guessing the median measured value would err by 18% and 0.05 eV (44%), so both miss our marks. It was noticed afterwards that one measured descent probably counts from a trap at the step's brink. Counted so, r²SCAN+rVV10's median error falls to 0.10 eV (85%), which still misses. Real steps have kinks, at which descent can be easier."], "members": [{"member": "a B step (with a triangular microfacet) of Pt(111)", "note": "Its own record lists a doubt.", "PBEsol": 0.366, "r²SCAN+rVV10": 0.452, "RPBE": 0.346}, {"member": "an A step (with a square microfacet) of Pt(111)", "note": "Its own record lists a doubt.", "PBEsol": 0.288, "r²SCAN+rVV10": 0.341, "RPBE": 0.241}], "agreement": {"margin": 0.02, "all methods": {"on_each_member's_sign": {"agree": 2, "disagree": 0}, "on_each_pair's_order": {"agree": 1, "disagree": 0}}, "r²SCAN+rVV10 against PBEsol": {"on_each_member's_sign": {"agree": 2, "disagree": 0}, "on_each_pair's_order": {"agree": 1, "disagree": 0}, "mean_difference": 0.0695, "mean_absolute_difference_as_percent_of_the_mean_size": 21.3, "mean_absolute_difference_in_changes_between_members_as_percent_of_their_mean_size": 42.3}, "RPBE against PBEsol": {"on_each_member's_sign": {"agree": 2, "disagree": 0}, "on_each_pair's_order": {"agree": 1, "disagree": 0}, "mean_difference": -0.0335, "mean_absolute_difference_as_percent_of_the_mean_size": 10.2, "mean_absolute_difference_in_changes_between_members_as_percent_of_their_mean_size": 34.6}}}, {"quantity": "Ehrlich–Schwoebel barrier, by exchange, in eV", "methods_and_checks": ["Plane-wave PAW in the DFT code. Sites and paths were searched on a learned potential that was corrected to each member's first method, and were converged in every semilocal one, while any hybrid's values are single points. The steps lie only four to six rows apart, and wider terraces weren't tried. That, the slab's thinness and its k-mesh can each move a small value by a large part of itself. An Ehrlich–Schwoebel barrier is the descent's saddle less that of the terrace's hop. Against 5 measured barriers along steps, r²SCAN+rVV10's median error is 35% (0.27 eV), and against 10 measured Ehrlich–Schwoebel barriers it is 0.15 eV (120% of their mean size), with 0.68 eV the worst. PBEsol's are 39% and 136%, and RPBE's 30% and 98%. Always guessing the median measured value would err by 18% and 0.05 eV (44%), so both miss our marks. It was noticed afterwards that one measured descent probably counts from a trap at the step's brink. Counted so, r²SCAN+rVV10's median error falls to 0.10 eV (85%), which still misses. Real steps have kinks, at which descent can be easier."], "members": [{"member": "a B step (with a triangular microfacet) of Pt(111)", "note": "Its own record lists a doubt.", "PBEsol": 0.223, "r²SCAN+rVV10": 0.399, "RPBE": 0.286}, {"member": "an A step (with a square microfacet) of Pt(111)", "note": "Its own record lists a doubt.", "PBEsol": 0.038, "r²SCAN+rVV10": 0.27, "RPBE": 0.066}], "agreement": {"margin": 0.02, "all methods": {"on_each_member's_sign": {"agree": 2, "disagree": 0}, "on_each_pair's_order": {"agree": 1, "disagree": 0}}, "r²SCAN+rVV10 against PBEsol": {"on_each_member's_sign": {"agree": 2, "disagree": 0}, "on_each_pair's_order": {"agree": 1, "disagree": 0}, "mean_difference": 0.204, "mean_absolute_difference_as_percent_of_the_mean_size": 156.3, "mean_absolute_difference_in_changes_between_members_as_percent_of_their_mean_size": 30.3}, "RPBE against PBEsol": {"on_each_member's_sign": {"agree": 2, "disagree": 0}, "on_each_pair's_order": {"agree": 1, "disagree": 0}, "mean_difference": 0.0455, "mean_absolute_difference_as_percent_of_the_mean_size": 34.9, "mean_absolute_difference_in_changes_between_members_as_percent_of_their_mean_size": 18.9}}}, {"quantity": "energy at the step's foot, from the terrace, in eV", "methods_and_checks": ["Plane-wave PAW in the DFT code. Sites and paths were searched on a learned potential that was corrected to each member's first method, and were converged in every semilocal one, while any hybrid's values are single points. The steps lie only four to six rows apart, and wider terraces weren't tried. That, the slab's thinness and its k-mesh can each move a small value by a large part of itself. It is negative where the step's foot binds the adatom more strongly than the terrace does. It wasn't checked against measurements."], "members": [{"member": "a B step (with a triangular microfacet) of Pt(111)", "note": "Its own record lists a doubt.", "PBEsol": -0.806, "r²SCAN+rVV10": -0.729, "RPBE": -0.611}, {"member": "an A step (with a square microfacet) of Pt(111)", "note": "Its own record lists a doubt.", "PBEsol": -1.108, "r²SCAN+rVV10": -0.951, "RPBE": -0.874}], "agreement": {"margin": 0.02, "all methods": {"on_each_member's_sign": {"agree": 2, "disagree": 0}, "on_each_pair's_order": {"agree": 1, "disagree": 0}}, "r²SCAN+rVV10 against PBEsol": {"on_each_member's_sign": {"agree": 2, "disagree": 0}, "on_each_pair's_order": {"agree": 1, "disagree": 0}, "mean_difference": 0.117, "mean_absolute_difference_as_percent_of_the_mean_size": 12.2, "mean_absolute_difference_in_changes_between_members_as_percent_of_their_mean_size": 26.5}, "RPBE against PBEsol": {"on_each_member's_sign": {"agree": 2, "disagree": 0}, "on_each_pair's_order": {"agree": 1, "disagree": 0}, "mean_difference": 0.215, "mean_absolute_difference_as_percent_of_the_mean_size": 22.4, "mean_absolute_difference_in_changes_between_members_as_percent_of_their_mean_size": 12.9}}}, {"quantity": "adsorption energy at the step's foot, in eV", "methods_and_checks": ["Plane-wave PAW in the DFT code. Sites and paths were searched on a learned potential that was corrected to each member's first method, and were converged in every semilocal one, while any hybrid's values are single points. The steps lie only four to six rows apart, and wider terraces weren't tried. That, the slab's thinness and its k-mesh can each move a small value by a large part of itself. An adsorption energy is from the clean slab and the free atom, and is negative where the atom binds. Against 26 measured adsorption energies of metal atoms, nearly all on metals, r²SCAN+rVV10's median error is 26% (0.53 eV; always guessing the measured median gives 15%), and it binds too strongly in 21. That misses our mark of 10%."], "members": [{"member": "a B step (with a triangular microfacet) of Pt(111)", "note": "Its own record lists a doubt.", "PBEsol": -4.593, "r²SCAN+rVV10": -4.334, "RPBE": -3.632}, {"member": "a close-packed step of Pt(100)", "note": "Its own record lists a doubt.", "r²SCAN+rVV10": -4.579, "PBEsol": -4.956, "RPBE": -3.953}, {"member": "an A step (with a square microfacet) of Pt(111)", "note": "Its own record lists a doubt.", "PBEsol": -4.886, "r²SCAN+rVV10": -4.536, "RPBE": -3.899}], "agreement": {"margin": 0.02, "all methods": {"on_each_member's_sign": {"agree": 3, "disagree": 0}, "on_each_pair's_order": {"agree": 3, "disagree": 0}}, "r²SCAN+rVV10 against PBEsol": {"on_each_member's_sign": {"agree": 3, "disagree": 0}, "on_each_pair's_order": {"agree": 3, "disagree": 0}, "mean_difference": 0.329, "mean_absolute_difference_as_percent_of_the_mean_size": 6.8, "mean_absolute_difference_in_changes_between_members_as_percent_of_their_mean_size": 32.5}, "RPBE against PBEsol": {"on_each_member's_sign": {"agree": 3, "disagree": 0}, "on_each_pair's_order": {"agree": 3, "disagree": 0}, "mean_difference": 0.984, "mean_absolute_difference_as_percent_of_the_mean_size": 20.4, "mean_absolute_difference_in_changes_between_members_as_percent_of_their_mean_size": 11.6}}}]}